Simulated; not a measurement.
{"formula": "Sc2AuZn", "space_group": "Fm-3m", "property": "orbital make-up of the electronic states", "method": {"name": "r²SCAN, with Löwdin's projections of the states", "program": "our DFT code", "known_error": "In our tests on 61 crystals, our DFT code and VASP agreed within 0.05 eV on a centre and 1 point on a share nine times in ten, but another choice of orbitals often changes a share by 10 to 60% of itself, and typically moves a centre by 0.1 eV, or by 0.3 for an early metal's d and 0.7 for a metal's p."}, "notes": ["Our DFT code projects the states on free atoms' orbitals, made orthogonal by Löwdin's method, and our own script averages over energy, so counts and shares are approximate.", "A shell's centre is the mean energy of the middle 80% of its filled states, over all its element's atoms, and its marks are the means around their 10% and 90% points. Its count includes its share of the bonds, so a formally empty shell has one too.", "In our tests against measurement (in arXiv:1505.05245 and arXiv:2007.11150), r²SCAN put the d states of Zn and Cd 1.6 to 3.2 eV too high.", "Energies are from the Fermi level, and states are counted down to −12 eV, or −17 for Sc 3d and Zn 3d. A shell may have gaps between its marks, so its centre is a mean and needn't be a level. Weight in a distant band can pull a mark far out, and the centre too.", "Densities of states are of both spins, and are converged to about 5%, except beside narrow peaks and in dips. Those at the Fermi level are averaged over about 0.1 eV, so beside a steep edge they take in its tail.", "The rest of the states lies in shells that aren't named, such as most elements' outer s, or in no orbital, as between the atoms. Most metals' empty p shells aren't projected on, so their neighbours' counts and shares take in part of that weight.", "The d shell of Sc is wide enough to take in part of the neighbours' states, so its weight in the filled states and at the Fermi level can be too high.", "These states are calculated without spin–orbit coupling, which would split Au 5d."], "structure": {"cell": {"a": 6.718}, "sites": [["Sc", "8c", 0.25, 0.25, 0.25], ["Au", "4a", 0, 0, 0], ["Zn", "4b", 0.5, 0.5, 0.5]], "relaxed_in": "r²SCAN", "starting_structure": "a calculated one from the Materials Project"}, "values": {"filled_shells": {"Sc 3d": {"electrons_per_atom": 2.0, "centre_eV": -2.08, "lower_mark_eV": -5.5, "upper_mark_eV": -0.3}, "Au 5d": {"electrons_per_atom": 9.5, "centre_eV": -5.28, "lower_mark_eV": -5.7, "upper_mark_eV": -4.6}, "Zn 3d": {"electrons_per_atom": 9.9, "centre_eV": -7.43, "lower_mark_eV": -7.5, "upper_mark_eV": -7.4}}, "states_at_the_fermi_level_per_eV_per_atom": 0.61, "mean_states_per_eV_per_atom_in_ranges_from_the_fermi_level": {"−1.5 to 0 eV": 0.61, "−0.3 to 0 eV": 0.56, "0 to 0.3 eV": 0.55, "0 to 1.5 eV": 1.03}, "shares_at_the_fermi_level_percent": {"Sc 3d": 67, "Au 5d": 5, "the rest": 28}, "states_at_the_fermi_level_per_eV_per_atom_of_its_element": {"Sc 3d": 0.82, "Au 5d": 0.11, "Zn 3d": 0.01}}, "ground_state": {"method": "r²SCAN", "program": "our DFT code", "energy_above_hull_meV_per_atom": 16, "magnetic_order": "none"}, "notes_on_the_results": {"notes": ["Within 1.5 eV of the Fermi level the density of states, per eV and atom and averaged over about 0.1 eV, is highest (2.03) at +0.50 eV. It stays above half of that from +0.33 to +0.62 eV. Within 1.5 eV of the Fermi level it is lowest (0.27) at +0.75 eV.", "The remaining notes are on the crystal's structure and ground state.", "The crystal lies 16 meV per atom above another structure of this formula, one from OQMD in space group P4/mmm."]}, "run_times": {"this_property": ["Our DFT code, r²SCAN single point with density of states (4 atoms, 9×9×9 k-mesh, 17×17×17 k-mesh for the density of states): 16 s on 4 vCPUs (Intel Xeon)."]}}